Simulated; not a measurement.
{"formula": "Cs5BiO4F2", "space_group": "Amm2", "property": "effective masses", "method": {"name": "r²SCAN+rVV10 without spin–orbit coupling or phonons, as the bare bands' conductivity masses, averaged over each edge's carriers at 300 K", "program": "The DFT code and BoltzTraP2 26.3.1", "known_error": "We have no test on bands as narrow as its holes', whose masses depend strongly on the functional, and whose real carriers often hop as small polarons, while in our tests the electrons' masses of 12 semiconductors were 8% off HSE06's."}, "notes": ["A carrier's mass is the harmonic mean over directions.", "The distance to the next band is the least at one k-point, among the states within 0.1 eV of the edge.", "Spin–orbit coupling on its heavy atoms can change the masses markedly.", "Values are capped at 50 mₑ. A heavier mass is only rough, and the interpolation's noise can make it far too light.", "The remaining notes are on the crystal's structure and ground state.", "The gap in r²SCAN+rVV10 is typically 20 to 30% too narrow, by our tests."], "structure": {"cell": {"a": 8.463, "b": 10.796, "c": 6.988}, "sites": [["Cs", "2a", 0, 0, 0], ["Cs", "8f", 0.2594, 0.1801, 0.4988], ["Bi", "2b", 0.5, 0, 0.004], ["O", "4c", 0.3084, 0, 0.1726], ["O", "4e", 0.5, 0.1489, 0.8321], ["F", "4d", 0, 0.2223, 0.7601]], "relaxed_in": "r²SCAN+rVV10", "starting_structure": "a calculated one from the Alexandria database"}, "values": {"electron_mass_mₑ": 1.0, "electron_masses_by_direction_mₑ": {"along c": 0.91, "along b": 0.98, "along a": 1.2}, "electron_density_of_states_mass_mₑ": 0.95, "effective_density_of_conduction_states_at_300_K_per_cm3": 2.3e+19, "conduction_bottom_at": "Γ", "distance_to_the_next_conduction_band_eV": 2.18, "hole_mass_mₑ": 4.1, "hole_masses_by_direction_mₑ": {"along a": 1.4, "along b": 43, "along c": "over 50"}, "hole_density_of_states_mass_mₑ": 8.2, "effective_density_of_valence_states_at_300_K_per_cm3": 5.9e+20, "valence_top_at": "Γ", "distance_to_the_next_valence_band_eV": 0.02}, "ground_state": {"method": "r²SCAN+rVV10", "program": "dft", "energy_above_hull_meV_per_atom": 39, "magnetic_order": "none"}, "notes_on_the_results": {"notes": ["Holes, whose edge lies at Γ: 1.44 mₑ along a, 42.8 along b and 55 along c, with a harmonic mean of 4.07. Their density-of-states mass, with all bands and valleys, is 8.16 mₑ. At the edge's own wavevector, the next band lies 0.10 eV lower. Among the states within 0.1 eV of the edge, that vertical distance falls to about 0.02 eV."]}, "run_times": {"this_property": ["r²SCAN+rVV10 single point with band energies, 5 runs (12 atoms, 45 k-points): from 14 s (bands at 37 k-points) to 34 s (bands at 246 k-points) on 16 vCPUs (Intel Xeon), summing to 2.1 min.", "BoltzTraP2, band interpolation and Boltzmann transport (12 atoms, 9 bands, 462 irreducible k-points): 6 s on 4 vCPUs (AMD EPYC).", "Together these used 35 vCPU-minutes."]}}